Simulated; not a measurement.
{"formula": "MnCu6Ge2", "space_group": "C2/m", "property": "Bader charges", "method": {"name": "r²SCAN, with Bader's analysis of the density", "program": "our DFT code", "known_error": "In our tests on over 100 crystals, our DFT code's and VASP's mean charges of an element differed by 0.01 e in the median, and by about 0.3 e at most, in perchlorates, where our DFT code's match a calculation with all the electrons."}, "notes": ["Sites are numbered by element in the order of the structure's list, and are given only where an element's atoms differ by 0.05 e or more.", "A Bader charge is not an oxidation state: in a salt it's usually smaller, and in an alloy it also counts how the atoms share the space.", "Our own script averages the atoms' charges, and gives any maximum of the density on a bond between two like atoms of a non-metal or metalloid to those atoms.", "Electrons between the atoms, as in an electride, count as an atom's unless the density has a maximum there.", "The remaining notes are on the crystal's structure and ground state.", "r²SCAN can give a metal moments that are too large, or that the real one lacks, and can choose the wrong order."], "caution": "The crystal's structure or ground state is in some doubt; see the notes after the results.", "values": {"mean_charges_e": {"Mn": 0.68, "Cu": -0.04, "Ge": -0.22}, "charges_of_unlike_sites_e": {"Cu1": -0.09, "Cu2": -0.01}, "mean_basin_volumes_Å3": {"Mn": 11.0, "Cu": 12.3, "Ge": 16.3}}, "structure": {"cell": {"a": 5.483, "b": 11.95, "c": 3.904, "beta": 113.02}, "sites": [["Mn", "2a", 0, 0, 0], ["Cu", "4i", 0.3476, 0, 0.6705], ["Cu", "8j", 0.1609, 0.3397, 0.8299], ["Ge", "4h", 0, 0.1555, 0.5]], "relaxed_in": "r²SCAN", "starting_structure": "a calculated one from the Alexandria database"}, "ground_state": {"method": "r²SCAN", "program": "our DFT code", "energy_above_hull_meV_per_atom": 95, "magnetic_order": "antiferromagnetic"}, "notes_on_the_results": {"notes": ["The remaining notes are on the crystal's structure and ground state.", "In its magnetic order, a distortion strains the crystal by up to 1.5% and shifts atoms by up to 0.07 Å, which is averaged out in the structure that is given."]}, "run_times": {"this_property": ["Our DFT code, r²SCAN single point with Bader charges (18 atoms, 600 k-points, spin-polarised): 88 s on 16 vCPUs (AMD EPYC)."]}}